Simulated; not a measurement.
{"formula": "TiOF2", "space_group": "C222_1", "property": "infrared spectrum", "method": {"name": "r²SCAN+rVV10, from the harmonic vibrations at Γ and the Born charges, with the response to a field in r²SCAN", "program": "dft", "known_error": "In our tests of r²SCAN on 200 measured infrared and Raman lines of 41 crystals, half of the frequencies were within 1.6% and nine in ten within 7%, soft ones worst, but no intensity was compared with a measurement."}, "notes": ["By symmetry, the optical modes are 10A, seen in Raman spectra alone; and 13B1 + 10B2 + 12B3, seen in both Raman and infrared spectra.", "Only a few kinds of bond are examined in naming a mode's motion, so it may also stretch others.", "The lines are at their harmonic, transverse frequencies. Stability away from Γ wasn't calculated. Intensities are areas, averaged over directions and for a mole of the formula as it's written. A relative one has the largest as 100, and is null where symmetry forbids the line. Brackets give the direction of the field that is absorbed. Only the main shares of the kinetic energy are given.", "The remaining notes are on the crystal's structure and ground state.", "In a wide-gap oxide of Ti, V, Nb, Ta, Mo or W, the gap in r²SCAN+rVV10 is typically 0 to 15% below the measured edge of absorption, by our tests."], "caution": "The crystal's structure or ground state is in some doubt; see the notes after the results.", "structure": {"cell": {"a": 4.913, "b": 8.72, "c": 9.029}, "sites": [["Ti", "8c", 0.2228, 0.1548, 0.3774], ["O", "4a", 0.6933, 0, 0], ["O", "4b", 0, 0.6515, 0.25], ["F", "4b", 0, 0.0202, 0.25], ["F", "4b", 0, 0.2958, 0.25], ["F", "8c", 0.1315, 0.1848, 0.9941]], "relaxed_in": "r²SCAN+rVV10", "starting_structure": "a calculated one from the Materials Project"}, "values": {"infrared_active_lines": 35, "strongest_line_cm-1": 549, "its_intensity_km_per_mol": 1291, "total_intensity_km_per_mol": 5339, "highest_polar_longitudinal_frequency_cm-1": 1032, "lines": [{"frequency_cm-1": 74, "symmetry": "B1 (∥ c)", "relative_intensity": 0, "raman_active": true, "kinetic_energy": "Ti 44%, F 39%, O 18%"}, {"frequency_cm-1": 109, "symmetry": "B1 (∥ c)", "relative_intensity": 4, "raman_active": true, "kinetic_energy": "F 38%, Ti 34%, O 29%"}, {"frequency_cm-1": 137, "symmetry": "B3 (∥ a)", "relative_intensity": 0, "raman_active": true, "kinetic_energy": "F 65%, O 31%"}, {"frequency_cm-1": 151, "symmetry": "A", "relative_intensity": null, "raman_active": true, "kinetic_energy": "F 72%, O 18%"}, {"frequency_cm-1": 166, "symmetry": "B3 (∥ a)", "relative_intensity": 0, "raman_active": true, "kinetic_energy": "F 96%"}, {"frequency_cm-1": 166, "symmetry": "B1 (∥ c)", "relative_intensity": 51, "raman_active": true, "kinetic_energy": "F 52%, Ti 46%"}, {"frequency_cm-1": 168, "symmetry": "B2 (∥ b)", "relative_intensity": 0, "raman_active": true, "kinetic_energy": "O 57%, F 42%"}, {"frequency_cm-1": 186, "symmetry": "B3 (∥ a)", "relative_intensity": 3, "raman_active": true, "kinetic_energy": "F 61%, Ti 30%"}, {"frequency_cm-1": 204, "symmetry": "B1 (∥ c)", "relative_intensity": 6, "raman_active": true, "kinetic_energy": "F 84%"}, {"frequency_cm-1": 206, "symmetry": "A", "relative_intensity": null, "raman_active": true, "kinetic_energy": "O 47%, F 34%, Ti 19%"}, {"frequency_cm-1": 227, "symmetry": "B1 (∥ c)", "relative_intensity": 5, "raman_active": true, "kinetic_energy": "O 40%, F 40%, Ti 20%"}, {"frequency_cm-1": 231, "symmetry": "A", "relative_intensity": null, "raman_active": true, "kinetic_energy": "F 93%"}, {"frequency_cm-1": 245, "symmetry": "B3 (∥ a)", "relative_intensity": 21, "raman_active": true, "kinetic_energy": "Ti 47%, O 29%, F 23%"}, {"frequency_cm-1": 249, "symmetry": "A", "relative_intensity": null, "raman_active": true, "kinetic_energy": "O 43%, F 40%, Ti 17%"}, {"frequency_cm-1": 263, "symmetry": "B2 (∥ b)", "relative_intensity": 0, "raman_active": true, "kinetic_energy": "F 38%, O 31%, Ti 31%"}, {"frequency_cm-1": 265, "symmetry": "B3 (∥ a)", "relative_intensity": 0, "raman_active": true, "kinetic_energy": "F 36%, O 34%, Ti 29%"}, {"frequency_cm-1": 276, "symmetry": "B1 (∥ c)", "relative_intensity": 10, "raman_active": true, "kinetic_energy": "O 46%, Ti 39%, F 16%"}, {"frequency_cm-1": 284, "symmetry": "B3 (∥ a)", "relative_intensity": 0, "raman_active": true, "kinetic_energy": "F 84%"}, {"frequency_cm-1": 291, "symmetry": "B1 (∥ c)", "relative_intensity": 5, "raman_active": true, "kinetic_energy": "F 84%"}, {"frequency_cm-1": 294, "symmetry": "B2 (∥ b)", "relative_intensity": 0, "raman_active": true, "kinetic_energy": "F 58%, O 35%"}, {"frequency_cm-1": 306, "symmetry": "A", "relative_intensity": null, "raman_active": true, "kinetic_energy": "O 46%, F 29%, Ti 25%"}, {"frequency_cm-1": 312, "symmetry": "B2 (∥ b)", "relative_intensity": 1, "raman_active": true, "kinetic_energy": "O 50%, F 46%"}, {"frequency_cm-1": 319, "symmetry": "B3 (∥ a)", "relative_intensity": 0, "raman_active": true, "kinetic_energy": "F 47%, O 40%"}, {"frequency_cm-1": 338, "symmetry": "B2 (∥ b)", "relative_intensity": 1, "raman_active": true, "kinetic_energy": "F 56%, Ti 30%"}, {"frequency_cm-1": 349, "symmetry": "B1 (∥ c)", "relative_intensity": 0, "raman_active": true, "kinetic_energy": "F 51%, O 49%"}, {"frequency_cm-1": 353, "symmetry": "B3 (∥ a)", "relative_intensity": 7, "raman_active": true, "kinetic_energy": "F 88%", "motion": "stretches Ti–F"}, {"frequency_cm-1": 361, "symmetry": "B1 (∥ c)", "relative_intensity": 2, "raman_active": true, "kinetic_energy": "F 93%", "motion": "stretches Ti–F"}, {"frequency_cm-1": 383, "symmetry": "A", "relative_intensity": null, "raman_active": true, "kinetic_energy": "F 63%, O 19%, Ti 18%"}, {"frequency_cm-1": 387, "symmetry": "B2 (∥ b)", "relative_intensity": 5, "raman_active": true, "kinetic_energy": "F 71%, Ti 23%", "motion": "stretches Ti–F"}, {"frequency_cm-1": 407, "symmetry": "B3 (∥ a)", "relative_intensity": 18, "raman_active": true, "kinetic_energy": "F 82%", "motion": "stretches Ti–F"}, {"frequency_cm-1": 415, "symmetry": "B1 (∥ c)", "relative_intensity": 4, "raman_active": true, "kinetic_energy": "F 79%", "motion": "stretches Ti–F"}, {"frequency_cm-1": 418, "symmetry": "A", "relative_intensity": null, "raman_active": true, "kinetic_energy": "Ti 54%, F 42%", "motion": "stretches Ti–F"}, {"frequency_cm-1": 451, "symmetry": "B2 (∥ b)", "relative_intensity": 14, "raman_active": true, "kinetic_energy": "Ti 86%"}, {"frequency_cm-1": 477, "symmetry": "B1 (∥ c)", "relative_intensity": 33, "raman_active": true, "kinetic_energy": "F 71%, Ti 17%", "motion": "stretches Ti–F"}, {"frequency_cm-1": 485, "symmetry": "A", "relative_intensity": null, "raman_active": true, "kinetic_energy": "F 61%, Ti 38%"}, {"frequency_cm-1": 490, "symmetry": "B2 (∥ b)", "relative_intensity": 20, "raman_active": true, "kinetic_energy": "F 84%", "motion": "stretches Ti–F"}, {"frequency_cm-1": 499, "symmetry": "B3 (∥ a)", "relative_intensity": 18, "raman_active": true, "kinetic_energy": "Ti 62%, O 34%"}, {"frequency_cm-1": 507, "symmetry": "B3 (∥ a)", "relative_intensity": 9, "raman_active": true, "kinetic_energy": "F 70%, Ti 25%", "motion": "stretches Ti–F"}, {"frequency_cm-1": 533, "symmetry": "A", "relative_intensity": null, "raman_active": true, "kinetic_energy": "Ti 51%, F 38%", "motion": "stretches Ti–F"}, {"frequency_cm-1": 536, "symmetry": "B2 (∥ b)", "relative_intensity": 22, "raman_active": true, "kinetic_energy": "F 52%, Ti 42%", "motion": "stretches Ti–F"}, {"frequency_cm-1": 549, "symmetry": "B1 (∥ c)", "relative_intensity": 100, "raman_active": true, "kinetic_energy": "O 83%", "motion": "stretches Ti–O"}, {"frequency_cm-1": 554, "symmetry": "A", "relative_intensity": null, "raman_active": true, "kinetic_energy": "Ti 65%, F 28%", "motion": "stretches Ti–F"}, {"frequency_cm-1": 919, "symmetry": "B2 (∥ b)", "relative_intensity": 23, "raman_active": true, "kinetic_energy": "O 75%, Ti 17%", "motion": "stretches Ti–O"}, {"frequency_cm-1": 927, "symmetry": "B1 (∥ c)", "relative_intensity": 0, "raman_active": true, "kinetic_energy": "O 88%", "motion": "stretches Ti–O"}, {"frequency_cm-1": 945, "symmetry": "B3 (∥ a)", "relative_intensity": 29, "raman_active": true, "kinetic_energy": "O 79%, Ti 16%", "motion": "stretches Ti–O"}]}, "ground_state": {"method": "r²SCAN+rVV10", "program": "dft", "energy_above_hull_meV_per_atom": 16, "magnetic_order": "none"}, "notes_on_the_results": {"notes": ["The Born charges, as means over directions and each element's atoms, are 5.45 for Ti, −2.60 for O and −1.42 for F. A line's dipole needn't follow from the mean Born charges, since their principal values run from 4.33 to 6.93 for Ti, from −6.45 to −0.68 for O and from −2.88 to −0.63 for F.", "The remaining notes are on the crystal's structure and ground state.", "The crystal's relaxation began in space group P2_1 with 16 atoms in the primitive cell, and ended within 0.03 Å of the higher symmetry of space group C222_1.", "The crystal's strongest bonds, judged by their lengths, formed layers before its relaxation, and now form a three-dimensional network.", "The crystal lies 16 meV per atom above another structure of this formula, one from our own calculations in space group P3_121."]}, "run_times": {"this_property": ["r²SCAN+rVV10 finite-difference Γ-point phonons with their ground state (16 atoms, 48 k-points): 1.9 min on 16 vCPUs (Intel Xeon).", "r²SCAN DFPT permittivity and Born charges with their ground state (16 atoms, 48 k-points, further k-points of its own for the field's response): 13 s on 16 vCPUs (Intel Xeon).", "Together these used 34 vCPU-minutes."]}}